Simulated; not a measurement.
{"formula": "Ca2MgPt4Sn3", "space_group": "P-4m2", "property": "Mössbauer parameters", "of": {"nucleus": "119Sn"}, "method": {"name": "r²SCAN", "program": "dft", "known_error": "In our tests its isomer shifts missed 27 measured ones by 0.12 mm/s on average, and its splittings were typically a quarter off, and too large for tin(II)."}, "notes": ["The parameters are for atoms at rest. Velocities are for the γ ray of 23.87 keV. The splitting has the sign of eQVzz, for the excited level's tabulated quadrupole moment Q of −132 mb (Stone, IAEA, INDC(NDS)-0833, 2021). A site's number counts its element's sites in the structure's order.", "The isomer shift is against CaSnO₃ or SnO₂, from the density at the nucleus by a straight line that is fitted to the measured shifts of 27 sites. How well it ranks similar crystals hasn't been tested.", "Spin–orbit coupling is left out, which can move the gradients at and beside Pt and Sn. In our tests it moved some heavy elements' by next to nothing, and Bi's in Bi₂Se₃ by over half."], "structure": {"cell": {"a": 4.42, "c": 11.164}, "sites": [["Ca", "2g", 0, 0.5, 0.2551], ["Mg", "1a", 0, 0, 0], ["Pt", "1c", 0.5, 0.5, 0.5], ["Pt", "1d", 0, 0, 0.5], ["Pt", "2g", 0, 0.5, 0.8641], ["Sn", "1b", 0.5, 0.5, 0], ["Sn", "2g", 0, 0.5, 0.6314]], "relaxed_in": "r²SCAN", "starting_structure": "a calculated one from the Alexandria database"}, "values": {"sites": {"Sn1": {"isomer_shift_mm_per_s": 1.6, "quadrupole_splitting_mm_per_s": 0.13, "Vzz_1e21_V_per_m2": -1.6, "asymmetry": 0, "Vzz_axis": "along c"}, "Sn2": {"isomer_shift_mm_per_s": 1.6, "quadrupole_splitting_mm_per_s": 0.47, "Vzz_1e21_V_per_m2": -5.61, "asymmetry": 0.17, "Vzz_axis": "along c (towards a neighbouring Pt)"}}, "mean_isomer_shift_mm_per_s": 1.6}, "ground_state": {"method": "r²SCAN", "program": "dft", "energy_above_hull_meV_per_atom": 74, "magnetic_order": "none"}, "notes_on_the_results": {"notes": ["By Löwdin's projections, Sn1's valence shell holds 1.51 s and 3.21 p electrons, of which the p orbital along the axis of Vzz holds 1.06 electrons, and the two across it 1.08 each on average; Sn2's valence shell holds 1.43 s and 2.96 p electrons, of which the p orbital along the axis of Vzz holds 0.98 electrons, and the two across it 0.99 each on average. These counts move charge from anions to cations, so they compare only between sites with like neighbours, and to about 0.03 electron. In our tests an imbalance of under 0.2 electron followed the gradient poorly. In a few test crystals an s electron was worth about +3.6 mm/s of shift, and a p electron −0.4."]}, "run_times": {"this_property": ["r²SCAN single point with electric field gradients (10 atoms, 1,690 k-points): 30 s on 16 vCPUs (AMD EPYC).", "r²SCAN single point with electric field gradients (10 atoms, 800 k-points): 67 s on 4 vCPUs (Intel Xeon).", "r²SCAN single point (10 atoms, 384 k-points): 56 s on 4 vCPUs (Intel Xeon).", "Together these used 16 vCPU-minutes."]}}